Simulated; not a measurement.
{"property": "capture of carriers at a defect's level", "host": "monoclinic HfO₂", "formula": "HfO2", "space_group": "P2_1/c", "defect": "Rh on a site of Hf", "symbol": "Rh_Hf", "level": "(-2/-3)", "method": "Every value is calculated by DFT, and not measured, in our plane-wave PAW DFT code. Each is under its method's name: the screened hybrid HSE06; DD-r²SCAN, which is r²SCAN with a share of 1/ε∞ = 0.22 of unscreened exact exchange; the middle-range hybrid HISS; or plain r²SCAN, whose gap is too narrow. The cell has 144 sites, on r²SCAN's lattice, with one mean-value k-point and smooth cutoffs centred on 510 eV (HSE06 and HISS) and 540 eV (DD-r²SCAN and r²SCAN). Each charge's start came from a search of many sites, shapes and spins in r²SCAN and HSE06. HSE06 relaxed those starts. To find two states that a downhill path joins, one charge's structure is then given the other charge and relaxed. Each method relaxed both states at those spins, and followed each along the line through the minima, with closed shells kept unpolarised. Lower electronic states were searched for at both minima's structures, and not at the other points. The points take a looser SCF tolerance than the default, which moved a test's energy by under 0.2 meV. Where the carrier leaves its orbital on the defect, the difference of the two curves is extended as a straight line. Levels have Kumagai and Oba's correction (Phys. Rev. B 89, 195205), and count from that method's own band edges. The ions beyond the cell are added, as a second vibration that a point charge displaces, to the relaxation energies, Huang–Rhys factors, light, barriers and cross-sections. Cross-sections follow Alkauskas, Yan and Van de Walle (Phys. Rev. B 90, 075202), on each method's anharmonic curves. All take HSE06's electron–phonon coupling with the bands within 26 meV of the edge, uncorrected for the cell's charge, and a point charge's Sommerfeld factor at HSE06's harmonic mean mass. That analysis is by our own code. There is no spin–orbit coupling, dispersion term, vibrational entropy or narrowing of the gap by vibrations.", "lab_check": {"result": "This kind missed most of the marks that were set before it was compared with measurements. Only its levels passed. The figures are HSE06's, mostly for Si, Ge and GaN, and no gate oxide or silicon nitride was checked.", "levels": "Passed in HSE06 and DD-r²SCAN, and missed in the other two. 55 of 57 were found, and missed by 0.13 eV on average (10% of the gap), and by up to 0.67. DD-r²SCAN's missed by 0.13, HISS's by 0.18 and r²SCAN's by 0.28. Differences within a host missed by 0.14 eV, which is 90% of their mean size, though those over 0.2 eV had the right sign in 93% of pairs. The only three in oxides (Ga₂O₃ and ZnO) were all about 0.4 eV too shallow (34 to 71% of their depth). HSE06's gaps of GaN and AlN are 8% too narrow, and the other hybrids' 5 to 16% too wide. Oxides' gaps may be further off.", "relaxation_energies": "Missed. 20 were too large by 0.17 eV on average (53% of the measured mean), as an offset and not a factor, and the other hybrids' were larger still. In GaN about 0.07 eV of that comes from how the measured ones are defined. Changes within a host were good to 28%, and those over 0.1 eV had the right sign in 96% of pairs. Ten phonon energies were 37% too low, largely as they leave out the ions beyond the cell.", "light": "Missed. All 16 energies were too low, by 0.45 eV on average (17%; DD-r²SCAN's missed by 12% and HISS's by 11%) and by up to 1.3 in ZnO, though changes over 0.2 eV within a host all had the right sign. Ten widths in GaN were within 11% on average, but their order was unreliable.", "cross_sections": "Missed badly. 30 of 44 got a value. The 16 that release under three times their relaxation energy were off by a median factor of 10, and by up to 10⁵. The other 14 were off by a median factor of about 6,000, and by up to 10¹⁰ or more, nearly all too low, as were all 7 at attractive centres.", "barriers": "Missed. The cross-sections' own had a value for only 11, which missed by 0.02 eV on average, or as much as their size. Of the 16 classical barriers on the curves, 8 were under 0.1 eV, and the rest were 0.12 to 2.3 eV. So a high barrier or a small cross-section here doesn't show that the real capture is slow."}, "known_error": "A random sample, of 69 levels of 25 defects, was repeated in HSE06 in a cell about twice as large, at one k-point. In gaps over 2 eV the levels moved by 0.3% of the gap on average, the relaxation energies by 1.5% of their mean and the barriers by 5% of theirs. In narrower gaps those were 1.3%, 7% and 27%, the last mostly in a few cases. Cross-sections typically moved under twofold, but at worst by over 10⁵ (in Ge). By the later, fuller set of those repeats, about one in nine distances between the minima, and one in seven Huang–Rhys factors, moved by 10% or more. Searching 26 crossings in all coordinates changed their barriers by about 20% of their mean, and lowered 5 by over 0.1 eV. In a small cell, VASP's HSE06 repeated 172 sums of the two relaxation energies to 0.3% of their mean in the wider gaps, and to 0.5% in the narrower. In one more it ended in another electronic state, and was 55% higher. A barrier that rests on an extended curve is rough. Searching 47 defects again, with three times the random moves, found a state that was over 0.1 eV lower at 5 of their 154 stable charges (3%), all in oxides.", "definitions": "Q is the mass-weighted distance along the straight line from the higher charge's minimum (x = 0) to the lower's (x = 1). A charge's relaxation energy is its energy at the other's structure above its own minimum. Its phonon energy is from the cell's curvature along Q about that minimum, and its Huang–Rhys factor counts the phonons in its relaxation. A barrier on the curves is the least classical energy at which the two states meet, with the carrier at its band's edge. Tunnelling or a crossing off the line can make a real activation energy far lower, and a repulsive centre's field adds to it. Marcus's is (released − λ)²/4λ, for the mean relaxation energy λ, where the two are within twofold. A capture is inverted if it releases more than the final charge's relaxation energy. Light's energies are vertical ones, between the level and that band's edge. They're given where they lie in the gap and both charges keep the carrier on the defect, and don't show that it glows. A width is at half height, for a Gaussian. It takes one vibration along the line for all those in the cell, and so is narrower than they would give wherever soft and stiff ones both take part. A cross-section is for direct capture by many phonons alone, into one final structure, and is the coefficient over √(3kT/m), with the density-of-states mass. It leaves out capture through excited or hydrogen-like states, other vibrations, Auger capture and light, so a real one can be far larger. The carrier is taken to be in its band, though many oxides trap holes by themselves. A host's atom between the sites, with an empty site beside it, has sometimes just swung aside by about 1 Å, with its bonds whole. A small v is a vacancy.", "notes_with_values_in_HSE06_unless_they_name_another_method": ["In this host HSE06 traps a hole with no defect, about 0.11 eV from its band's edge. So a defect binds one only by as much as its level is deeper than that.", "Some of these results are doubtful; see the notes after them."], "band_gap_eV": {"HSE06": 5.72, "DD-r²SCAN": 6.58, "HISS": 6.58, "r²SCAN": 4.59}, "level_above_valence_band_eV": {"HSE06": 4.74, "DD-r²SCAN": 5.39, "HISS": 5.7, "r²SCAN": 3.79}, "distance_between_the_minima_u½Å": {"HSE06": 7.56, "DD-r²SCAN": 7.77, "HISS": 7.61, "r²SCAN": 7.47}, "longest_move_of_an_atom_Å": {"HSE06": 0.99, "DD-r²SCAN": 1.02, "HISS": 1.02, "r²SCAN": 0.95}, "part_of_each_relaxation_energy_from_ions_beyond_the_cell_eV": 0.28, "states": [{"charge": -2, "net_spin_μB": 1, "structure_in_HSE06": "One Rh lies 0.32 Å from a 7-fold site of Hf, with 6 O at 2.02 to 2.53 Å.", "relaxation_energy_eV": {"HSE06": 2.03, "DD-r²SCAN": 2.15, "HISS": 2.24, "r²SCAN": 1.83}, "phonon_energy_meV": {"HSE06": 20, "DD-r²SCAN": 20, "HISS": 21, "r²SCAN": 19}, "Huang_Rhys_factor": {"HSE06": 92.0, "DD-r²SCAN": 97.0, "HISS": 97.0, "r²SCAN": 86.0}}, {"charge": -3, "net_spin_μB": 0, "structure_in_HSE06": "One O lies between the sites, with 3 Hf at 2.05 to 2.31 Å and 2 O at 2.39 to 2.64 Å. One Rh lies 0.47 Å from a 7-fold site of Hf, with 4 O at 2.00 to 2.22 Å and 1 Hf at 2.66 Å. A 3-fold site of O is empty, 1.31 Å from the O and 1.67 Å from the Rh. Those two atoms are 2.75 Å apart.", "relaxation_energy_eV": {"HSE06": 1.78, "DD-r²SCAN": 1.83, "HISS": 1.74, "r²SCAN": 1.64}, "phonon_energy_meV": {"HSE06": 27, "DD-r²SCAN": 27, "HISS": 26, "r²SCAN": 26}, "Huang_Rhys_factor": {"HSE06": 60.0, "DD-r²SCAN": 61.0, "HISS": 58.0, "r²SCAN": 55.0}}], "electron_capture": {"reaction": "Rh_Hf(-2) + e⁻ → Rh_Hf(-3)", "centre": "repulsive", "energy_released_eV": {"HSE06": 0.98, "DD-r²SCAN": 1.19, "HISS": 0.87, "r²SCAN": 0.79}, "Marcus's_barrier_eV": {"HSE06": 0.11, "DD-r²SCAN": 0.08, "HISS": 0.16, "r²SCAN": 0.13}, "absorbed_light_that_frees_the_carrier_eV": {"HSE06": 3.01, "DD-r²SCAN": 3.35, "HISS": 3.12, "r²SCAN": 2.62}, "doubts_on_the_cross_section": "With the coupling at Rh_Hf(-2) instead, HSE06 gives 5.5e-23 cm².", "direct_multiphonon_cross_section_at_300_K_cm²": {"HSE06": 1.3e-21, "DD-r²SCAN": 1.6e-20, "HISS": 3e-22, "r²SCAN": 1.6e-22}, "its_range_among_the_hybrids_in_decades": 1.7, "in_HSE06": {"coupling_eV_per_u½Å": 0.008, "coupling_taken_at": "Rh_Hf(-3)", "Sommerfeld_factor_at_300_K": 0.00016, "coefficient_at_300_K_cm³_per_s": 1.3e-14, "cross_section_cm²": {"150 K": "under 1e-24", "450 K": 2.9e-20}, "its_activation_energy_near_300_K_eV": 0.22}}, "hole_capture": {"reaction": "Rh_Hf(-3) + h⁺ → Rh_Hf(-2)", "centre": "attractive", "energy_released_eV": {"HSE06": 4.74, "DD-r²SCAN": 5.39, "HISS": 5.7, "r²SCAN": 3.79}, "barrier_rests_on_an_extended_curve_in": "HISS and r²SCAN", "barrier_on_the_curves_eV": {"HSE06": "not found, as too few points count", "DD-r²SCAN": "not found, as too few points count", "HISS": "over 2.5"}, "Marcus's_barrier_eV": {"HSE06": 1.06, "DD-r²SCAN": 1.45, "HISS": 1.73, "r²SCAN": 0.61}, "emitted_light_eV": {"HSE06": 2.71, "DD-r²SCAN": 3.23, "HISS": 3.46, "r²SCAN": 1.96}, "its_width_at_0_K_eV": {"HSE06": 0.48, "DD-r²SCAN": 0.49, "HISS": 0.5, "r²SCAN": 0.46}, "doubts_on_the_cross_section": "An attractive centre often captures much faster through its hydrogen-like states.", "direct_multiphonon_cross_section_at_300_K_cm²": {"HISS": "under 1e-24", "r²SCAN": "under 1e-24"}, "in_HSE06": {"coupling_eV_per_u½Å": 0.016, "coupling_taken_at": "Rh_Hf(-3)", "Sommerfeld_factor_at_300_K": 45.0}}, "agreement_between_methods": {"the_level_lies": {"in the gap's upper half": "HSE06, DD-r²SCAN, HISS and r²SCAN"}, "the_lower_barrier_on_the_curves_is": {"the electron's": "HISS and r²SCAN"}, "the_electron's_capture_is": {"not inverted": "HSE06, DD-r²SCAN, HISS and r²SCAN"}, "the_hole's_capture_is": {"inverted": "HSE06, DD-r²SCAN, HISS and r²SCAN"}, "range_of_λ_among_the_hybrids_as_percent_of_its_mean": 4}, "atoms_in_HSE06": {"orbital_that_takes_the_carrier": "By Löwdin's projections at x = 0.44 and one k-point, which can make like atoms differ, it has 77% on Rh1 (mostly d) and 9% on O5 (mostly p), and 1% on the half of the atoms that is furthest from the defect.", "bonds_and_near_distances_that_change_most_Å_from_-2_to_-3": ["Hf2–O5 3.453 → 2.312", "O5–Rh1 2.203 → 2.752", "Hf1–Rh1 3.031 → 2.664", "Hf1–O9 2.244 → 2.524", "Hf1–O7 2.229 → 2.498", "O6–Rh1 2.535 → 2.767"], "columns": "atom | place at x = 0, in Å from the defect's middle | move to x = 1, in Å | moments at x = 0 and 1, in μB | Bader charges likewise", "nearest_atoms": ["Rh1 | 0.00 0.00 0.00 | -0.09 -0.15 -0.10 | 0.80 0.00 | 1.11 0.63", "O2 | -1.03 -1.56 0.98 | -0.01 -0.04 0.00 | 0.01 0.00 | -1.28 -1.27", "O3 | 1.69 -1.16 -0.70 | -0.03 -0.03 -0.05 | 0.00 0.00 | -1.35 -1.35", "O4 | 1.18 1.58 -0.90 | -0.06 -0.06 0.01 | 0.01 0.00 | -1.34 -1.34", "O5 | -0.71 -0.70 -1.97 | 0.34 0.34 -0.87 | 0.09 0.00 | -1.29 -1.36", "O6 | 0.81 1.52 1.86 | 0.00 0.02 0.03 | 0.03 0.00 | -1.36 -1.36", "Hf1 | -2.35 0.41 -1.87 | 0.31 -0.11 0.01 | 0.00 0.00 | 2.75 2.64", "O7 | -4.00 1.54 -0.89 | 0.02 0.00 0.00 | 0.00 0.00 | -1.42 -1.41", "O8 | -0.14 -1.65 -4.33 | 0.15 -0.29 -0.26 | 0.00 0.00 | -1.36 -1.35", "Hf2 | 0.95 -0.04 -4.92 | -0.14 -0.04 0.12 | 0.00 0.00 | 2.76 2.75", "O9 | -3.50 1.44 -3.50 | -0.01 0.03 -0.05 | 0.00 0.00 | -1.41 -1.41"]}, "curves_in_HSE06": {"columns": "x | Q in u½Å | the cell's energy in eV above its own minimum, of Rh_Hf(-2) | of Rh_Hf(-3). Brackets mark a point that the curve leaves out, as one charge's electrons are changing their state there or before it, and a dash one that wasn't obtained.", "points": ["-0.85 | -6.40 | 2.647 | –", "-0.64 | -4.86 | 1.419 | (3.245)", "-0.44 | -3.33 | 0.625 | 2.438", "-0.24 | -1.83 | 0.175 | 1.929", "0.00 | 0.00 | 0.000 | 1.496", "0.11 | 0.84 | 0.030 | 1.310", "0.22 | 1.68 | 0.114 | 1.116", "0.33 | 2.52 | 0.241 | 0.919", "0.44 | 3.36 | 0.404 | 0.720", "0.56 | 4.20 | 0.599 | 0.522", "0.67 | 5.04 | 0.824 | 0.334", "0.78 | 5.88 | 1.082 | 0.169", "0.89 | 6.72 | 1.383 | 0.048", "1.00 | 7.56 | 1.745 | 0.000", "1.20 | 9.03 | 2.623 | 0.224", "1.31 | 9.88 | (3.343) | 0.653", "1.42 | 10.73 | – | 1.468", "1.52 | 11.49 | – | 2.684"]}, "host_crystal": {"primitive_cell_Å": ["5.1136 0.0000 -0.0068", "0.0000 5.1816 0.0000", "-0.8647 0.0000 5.2237"], "supercell_matrix": [[-1, 2, -1], [1, 2, 1], [2, -1, -1]], "nearest_image_Å": 12.4, "means_over_directions_in_r²SCAN": {"optical_permittivity": 4.55, "static_permittivity": 17.6, "mean_longitudinal_optical_phonon_meV": 83}, "masses_of_one_band_and_valley_in_HSE06": {"electron": {"density_of_states": 1.6, "harmonic_mean": 1.3}, "hole": {"density_of_states": 3.1, "harmonic_mean": 2.7}}}, "notes_on_the_results": {"notes_with_values_in_HSE06_unless_they_name_another_method": ["This Rh_Hf(-3) lies 0.48 eV above the lowest that was found at that charge, and so is metastable. The level between the two charges' lowest states is at 4.26 eV from the valence band's edge.", "At the other charge's structure Rh_Hf(-3) has a lower electronic state than the one whose values are given: by 0.59 eV in HSE06 (net spin 2 μB), 0.93 eV in DD-r²SCAN (net spin 2 μB), 0.72 eV in HISS (net spin 2 μB) and 0.56 eV in r²SCAN (net spin 2 μB).", "In HSE06, DD-r²SCAN, HISS and r²SCAN an atom moves by over 0.6 Å, so one straight vibration describes the change only roughly."]}, "run_times": ["HSE06 relaxation and search for lower electronic states in our DFT code, 4 runs (144 atoms): 44 to 48 s each on one H200.", "HSE06 in our DFT code: both charges' relaxations, the points of both curves, and the searches for lower electronic states (144 atoms): 346 s on one H100.", "HSE06 relaxation of the perfect supercell, and band edges in the primitive cell, in our DFT code (144 atoms): 19 s on one H200.", "HSE06 electron–phonon couplings with the band edges in our DFT code (144 atoms): 176 s on one H200.", "DD-r²SCAN in our DFT code: both charges' relaxations, the points of both curves, and the searches for lower electronic states (144 atoms): 468 s on one H200.", "DD-r²SCAN relaxation of the perfect supercell, and band edges in the primitive cell, in our DFT code (144 atoms): 17 s on one H200.", "HISS in our DFT code: both charges' relaxations, the points of both curves, and the searches for lower electronic states (144 atoms): 462 s on one H200.", "HISS relaxation of the perfect supercell, and band edges in the primitive cell, in our DFT code (144 atoms): 49 s on one H200.", "r²SCAN in our DFT code: both charges' relaxations, the points of both curves, and the searches for lower electronic states (144 atoms): 1,450 s on 32 vCPUs (AMD EPYC).", "r²SCAN relaxation of the perfect supercell, and band edges in the primitive cell, in our DFT code (144 atoms): 20 s on 32 vCPUs (AMD EPYC)."]}